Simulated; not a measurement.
{"material": "5 layers of WS₂, stacked as AbA BcB AbA CaC AbA", "series": ["5 layers of WS₂: the stacking changes"], "method": "Plane-wave PAW DFT in VASP, with static nuclei and a dipole correction, for a free-standing stack. It's relaxed in r²SCAN+rVV10 at 380 eV and 12×12 k-points, and again in each of rev-vdW-DF2, optB86b-vdW and LDA, on that method's own lattice. The lattice is the lone layer's. HSE06-D3(BJ) gives single points on the r²SCAN+rVV10 structures, at 350 eV and 6×6 k-points. Levels are generalised Kohn–Sham ones, on the mesh and the lines of symmetry, or for HSE06 on its mesh and at the main method's edges and valleys. Spin–orbit coupling is left out unless it's named, and starts with spin were tried in r²SCAN+rVV10. Each layer's type of structure is assumed, and it may never have been made in that form. The stacking is chosen, and keeps its threefold symmetry. It needn't be the lowest. The FFT grids are set by hand, so that compared runs share them, and VASP warns wherever one is under its accurate size.", "definitions": "A stacking's letters are its planes' sites from the bottom, with capitals for the anions and a space between layers. Two layers are parallel if the sites run the same way from the first plane of each to its second. The binding energy is against the layers alone on the same lattice, per area of one interface, and a spacing is between the facing planes of atoms. The potential's step is the electrostatic potential in the vacuum above less that below, and so is positive where the dipole points up. An electron's vacuum level is that much higher below than above. The polarisation is the dipole per area, which is ε₀ times the step. The moved electrons are those that cross the middle of a gap as the layers are put together.", "known_errors": ["Against measurements, r²SCAN+rVV10's mean absolute error, as a share of their mean, is 16% for the steps of BN's and four dichalcogenides' parallel stacks of 2 to 6 layers (chiefly Wang et al., arXiv:2108.07659, and Cao et al., arXiv:2407.20303; 14 values, mostly too low; 18% in changes between like cases, with 13 of 16 the right way; mark met); 0.3% for hexagonal layers' lattice constants, against their bulk crystals' (11 values, mostly too high; 2.2% in changes between like cases, with 53 of 53 the right way; mark met); 1.6% for the distances between layers' middles, against their bulk crystals' (13 values, mostly too high; 3.4% in changes between like cases, with 67 of 67 the right way; mark met). The marks are our own, and were set beforehand.", "r²SCAN+rVV10's steps are 10% off measured ones in bilayers and 20% in thicker stacks, for BN and dichalcogenides. It puts MoS₂'s above those of WS₂, MoSe₂ and WSe₂, where the one study of all four puts it lowest.", "The LDA has no long-range dispersion. Its binding energies in an early sample of bilayers differ from r²SCAN+rVV10's by 34% (144 cases, mostly below, and 50% at worst).", "Band edges and gaps weren't checked against measurements. These methods' gaps, HSE06's included, are usually under a free layer's quasiparticle gap."], "layers": [{"layer": "WS₂", "structure": "trigonal prismatic (H)", "r²SCAN+rVV10": {"own_lattice_constant_A": 3.173, "strain_percent": 0.0, "size_of_its_own_step_V": 0.0}}], "each_layer_against_the_one_below": ["parallel", "parallel", "parallel", "parallel"], "lattice_constant_A": {"r²SCAN+rVV10": 3.173, "rev-vdW-DF2": 3.17, "optB86b-vdW": 3.168, "LDA": 3.131}, "binding_energy_meV_per_A2": {"r²SCAN+rVV10": 22.31, "LDA": 12.09}, "spacings_from_the_bottom_A": {"r²SCAN+rVV10": [3.13, 3.12, 3.121, 3.131], "rev-vdW-DF2": [3.051, 3.05, 3.05, 3.051], "optB86b-vdW": [3.068, 3.066, 3.067, 3.069], "LDA": [2.936, 2.942, 2.944, 2.939]}, "potential's_step_mV": {"r²SCAN+rVV10": 2.2, "rev-vdW-DF2": 0.1, "optB86b-vdW": 0.4, "LDA": -2.3, "HSE06-D3(BJ)": 2.3}, "methods_agree_on_its_sign": "no", "polarisation_pC_per_m": {"r²SCAN+rVV10": 0.019, "rev-vdW-DF2": 0.001, "optB86b-vdW": 0.004, "LDA": -0.02, "HSE06-D3(BJ)": 0.02}, "rise_of_the_mean_potential_at_the_atoms_from_each_layer_to_the_next_mV": {"r²SCAN+rVV10": [-45.9, 54.8, 54.4, -60.5], "rev-vdW-DF2": [-51.4, 60.3, 60.7, -68.5], "rev-vdW-DF2 with spin–orbit coupling": [-50.7, 59.8, 60.1, -68.0], "optB86b-vdW": [-48.7, 56.8, 57.0, -63.8], "LDA": [-65.5, 77.1, 77.9, -90.3], "HSE06": [-41.2, 49.1, 48.9, -54.2]}, "electrons_moved_up_across_each_gap_1e12_per_cm2": {"r²SCAN+rVV10": [1.65, -1.71, -1.71, 1.73]}, "gap_eV": {"r²SCAN+rVV10": 1.245, "rev-vdW-DF2": 1.067, "rev-vdW-DF2 with spin–orbit coupling": 0.936, "optB86b-vdW": 1.099, "LDA": 0.939, "HSE06": 1.663}, "valence_and_conduction_edges_against_the_vacuum_above_eV": {"r²SCAN+rVV10": [-5.31, -4.065], "rev-vdW-DF2": [-5.346, -4.279], "rev-vdW-DF2 with spin–orbit coupling": [-5.34, -4.404], "optB86b-vdW": [-5.316, -4.217], "LDA": [-5.261, -4.322], "HSE06": [-5.515, -3.852]}, "their_places": {"r²SCAN+rVV10": ["Γ, with 9%, 38%, 35%, 14% and 3% on the layers from the bottom", "0.53 of the way from Γ to K, with 4%, 12%, 30%, 41% and 13% on the layers from the bottom"], "rev-vdW-DF2 with spin–orbit coupling": ["Γ, with 10%, 40%, 35%, 13% and 2% on the layers from the bottom", "0.53 of the way from Γ to K, with 4%, 10%, 28%, 43% and 14% on the layers from the bottom"], "HSE06": ["Γ, with 9%, 36%, 36%, 16% and 3% on the layers from the bottom", "K, with 0%, 0%, 0%, 100% and 0% on the layers from the bottom"]}, "r²SCAN+rVV10_structure": {"cell_A": [[2.7482, -1.5867, 0.0], [2.7482, 1.5867, 0.0], [0.0, 0.0, 43.0]], "fractional_positions": {"S": "0.0000 0.0000 0.1727; 0.0000 0.0000 0.2455; 0.3333 0.3333 0.3183; 0.3333 0.3333 0.3910; 0.0000 0.0000 0.4636; 0.0000 0.0000 0.5364; 0.6667 0.6667 0.6090; 0.6667 0.6667 0.6817; 0.0000 0.0000 0.7546; 0.0000 0.0000 0.8273", "W": "0.3333 0.3333 0.2091; 0.6667 0.6667 0.3546; 0.3333 0.3333 0.5000; 0.0000 0.0000 0.6454; 0.3333 0.3333 0.7909"}}, "run_times": ["r²SCAN+rVV10 relaxation in VASP, 3 runs (3 atoms): 62 to 98 s each on 8 vCPUs (AMD EPYC).", "r²SCAN+rVV10 relaxation in VASP (15 atoms): 658 s on 16 vCPUs (Intel Xeon).", "r²SCAN+rVV10 single point and bands in VASP (15 atoms): 311 s on 32 vCPUs (AMD EPYC).", "rev-vdW-DF2 relaxation in VASP, 3 runs (3 to 15 atoms): 80 to 362 s each on 8 vCPUs (AMD EPYC).", "rev-vdW-DF2 single point and bands in VASP (15 atoms): 275 s on 16 vCPUs (AMD EPYC).", "rev-vdW-DF2 single point and bands with spin–orbit coupling in VASP (15 atoms): 914 s on 32 vCPUs (AMD EPYC).", "optB86b-vdW relaxation in VASP, 3 runs (3 to 15 atoms): 68 to 873 s each on 8 vCPUs (AMD EPYC).", "optB86b-vdW single point and bands in VASP (15 atoms): 241 s on 16 vCPUs (AMD EPYC).", "LDA relaxation in VASP, 3 runs (3 to 15 atoms): 35 to 621 s each on 8 vCPUs (AMD EPYC).", "LDA single point and bands in VASP (15 atoms): 169 s on 16 vCPUs (AMD EPYC).", "r²SCAN+rVV10 single points with spin in VASP (15 atoms): 1,482 s on 16 vCPUs (AMD EPYC).", "r²SCAN+rVV10 single points of the layers, together and alone, in VASP (15 atoms): 531 s on 16 vCPUs (AMD EPYC).", "HSE06-D3(BJ) single point in VASP (15 atoms): 1,332 s on 32 vCPUs (AMD EPYC)."]}